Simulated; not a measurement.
{"formula": "AlVO4", "space_group": "C2/m", "property": "dielectric response", "method": {"name": "r²SCAN perturbation theory, at 0 K", "program": "dft", "known_error": "In our tests against measurements, in r²SCAN, electronic permittivities under 5, in transition metals' compounds, were typically 10% off (4 crystals), and static ones under 20 were 4% off (85, mostly measured at room temperature)."}, "notes": ["The indices and the reflectance, at normal incidence, hold well below the gap and above the vibrations, and the polarisability is by Clausius and Mossotti's relation. A single permittivity is a mean over directions, and the single index and the reflectance follow from the mean electronic permittivity. The principal indices are listed lowest first, and the birefringence is their spread.", "Tensors have x along a and y in the plane of a and b, and a Born tensor is that of the atom at its site's listed position, with a row for each direction of the field. An element's sites are numbered in the structure's order.", "The listed frequencies are harmonic, at Γ and transverse, with each degenerate set given once. Stability away from Γ wasn't calculated.", "The remaining notes are on the crystal's structure and ground state.", "In our tests on thirteen oxides of pentavalent V, the gap in r²SCAN was from 13% narrower than the measured one to 30% wider, and more often wider."], "caution": "Some of these results are doubtful; see the notes after them.", "values": {"static_permittivity": 19.6, "electronic_permittivity": 4.71, "ionic_permittivity": 14.9, "refractive_index": 2.17, "principal_refractive_indices": [2.014, 2.174, 2.313], "birefringence": 0.3, "reflectance_below_the_gap": 0.136, "electronic_polarisability_Å3_per_formula_unit": 8.41, "static_permittivity_tensor": [[12.9, 0, 1.9], [0, 32.5, 0], [1.9, 0, 13.4]], "electronic_permittivity_tensor": [[4.48, 0, 0.32], [0, 5.35, 0], [0.32, 0, 4.3]], "born_charges_e": [{"site": "Al", "mean": 3.6, "tensor": [[4.01, 0, -0.32], [0, 2.84, 0], [0.19, 0, 3.97]]}, {"site": "V", "mean": 5.24, "tensor": [[4.17, 0, 1.12], [0, 7.17, 0], [0.71, 0, 4.36]]}, {"site": "O1", "mean": -2.05, "tensor": [[-3.41, 0, -0.88], [0, -0.97, 0], [-0.78, 0, -1.76]]}, {"site": "O2", "mean": -1.78, "tensor": [[-0.75, 0, -0.34], [0, -1.01, 0], [-0.12, 0, -3.58]]}, {"site": "O3", "mean": -2.36, "tensor": [[-2.65, 0, 0.39], [0, -2.4, 0], [0.05, 0, -2.04]]}, {"site": "O4", "mean": -2.65, "tensor": [[-1.37, 0, 0.03], [0, -5.63, 0], [-0.04, 0, -0.96]]}], "infrared_active_frequencies_cm-1": [208, 261, 295, 303, 329, 342, 359, 424, 470, 490, 543, 549, 771, 900, 981], "permittivity_that_each_adds": [6.05, 1.35, 0.01, 0.33, 0.52, 1.01, 1.03, 0.6, 0.42, 1.06, 1.96, 0.02, 0.02, 0.31, 0.18], "other_optical_frequencies_cm-1": [137, 178, 199, 209, 276, 298, 359, 362, 397, 432, 448, 495, 505, 547, 567, 833, 872, 981], "highest_polar_longitudinal_frequency_cm-1": 1077}, "structure": {"cell": {"a": 11.665, "b": 3.601, "c": 6.372, "beta": 107.87}, "sites": [["Al", "4i", 0.2053, 0, 0.3179], ["V", "4i", 0.1012, 0, 0.7386], ["O", "4i", 0.0515, 0, 0.3465], ["O", "4i", 0.1405, 0, 0.0088], ["O", "4i", 0.2616, 0, 0.6476], ["O", "4i", 0.3667, 0, 0.3027]], "relaxed_in": "r²SCAN", "starting_structure": "a calculated one from the Alexandria database"}, "ground_state": {"method": "r²SCAN", "program": "dft", "energy_above_hull_meV_per_atom": 11, "magnetic_order": "none"}, "notes_on_the_results": {"notes": ["The k-mesh may be coarse for the vibrations. It wasn't refined further, since a small error in their forces would change the static permittivity by under 4%.", "Of the 14.9 that the ions add to the mean permittivity, 6.05 comes from the vibration at 208 cm⁻¹ (kinetic energy 60% V, 22% Al and 18% O), 1.96 from that at 543 cm⁻¹ (85% O and 15% Al) and 1.35 from that at 261 cm⁻¹ (88% O). The polar vibrations' mean frequency, weighted by what each adds and taken over inverse squares, is 272 cm⁻¹.", "The lowest optical vibration's kinetic energy is 86% V and 12% O, and the highest one's 85% O and 15% V.", "The structure's symmetry forbids piezoelectricity.", "The remaining notes are on the crystal's structure and ground state.", "The crystal lies 11 meV per atom above another structure of this formula, one from the Materials Project in space group P-1."]}, "run_times": {"this_property": ["r²SCAN DFPT Γ-point phonons, permittivity and Born charges with their ground state (12 atoms, 120 k-points, further k-points of its own for the field's response): 20 s on 16 vCPUs (AMD EPYC)."]}}